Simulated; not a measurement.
{"formula": "CrMoSe4", "space_group": "P-6m2", "property": "magnetic ground state among collinear orders", "method": {"name": "r²SCAN+rVV10", "program": "dft", "known_error": "On metals of V to Ni other than oxides and halides in our tests, it told rightly whether a magnet has a net moment or is an antiferromagnet in 82 of 96, made strong magnets' net moments 14% too large on average, and gave moments to 13 of 22 that have no magnetic order. Its competing phases and elements may have used any of our builds. Put on one zero, their energies agreed within 0.13 meV per atom in nine of ten, but about one magnetic run in fifty ended in another state."}, "notes": ["The moments are spins alone, and a site's is that within a sphere whose radius is about 0.4 of its atom's shortest bond.", "A label such as Se2 counts that element's sites, in the structure's order.", "Plain r²SCAN's moments in the antiferromagnetic metals that we tested were about right where the measured ones are large, but 1 to 2 μB too high where those are about 2 μB or less. Plain r²SCAN also gives moments, small or large, to many metals that have no magnetic order."], "caution": "Some of these results are doubtful; see the notes after them.", "structure": {"cell": {"a": 3.304, "c": 12.97}, "sites": [["Cr", "1a", 0, 0, 0], ["Mo", "1d", "1/3", "2/3", 0.5], ["Se", "2g", 0, 0, 0.3722], ["Se", "2h", "1/3", "2/3", 0.1209]], "relaxed_in": "r²SCAN+rVV10", "starting_structure": "a calculated one from the Open Quantum Materials Database"}, "values": {"magnetic_order": "antiferromagnetic", "kind_of_order_is_decided_in_this_method": false, "net_moment_μB_per_formula_unit": 0.0, "site_moments_μB": {"Cr": [2.18, -2.18], "Se2": [0.07, -0.07]}, "list_of_orders": [{"order": "spins opposed in 2/3 of the Cr–Cr pairs at 3.34 Å, 1/3 at 5.79 Å and all at 12.84 Å", "energy_meV_per_magnetic_atom": -133}, {"order": "spins opposed in 2/3 of the Cr–Cr pairs at 3.34 Å, 1/3 at 5.79 Å and half at 12.84 Å", "energy_meV_per_magnetic_atom": -133}, {"order": "the ground state's order (spins opposed in 2/3 of the Cr–Cr pairs at 3.34 Å, 1/3 at 5.79 Å and none at 12.84 Å)", "energy_meV_per_magnetic_atom": -133}, {"order": "spins opposed in 2/3 of the Cr–Cr pairs at 3.34 Å, 2/3 at 5.79 Å and all at 12.84 Å", "energy_meV_per_magnetic_atom": -98}, {"order": "parallel spins", "energy_meV_per_magnetic_atom": 0}]}, "ground_state": {"method": "r²SCAN+rVV10", "program": "dft", "energy_above_hull_meV_per_atom": 75}, "notes_on_the_results": {"notes": ["By their coarse meshes of k-points, the list's energies can be several meV off.", "The magnetic order is undecided, since the states that were compared may fill their orbitals differently. The values are for the one that ends lowest. Spins are opposed in 2/3 of the Cr–Cr pairs at 3.30 Å. The spins form (110) layers 1.7 Å apart, two up and two down.", "This is the lowest state found from 13 collinear starts. The list's distances and energies, per Cr, are from rougher runs with fewer k-points, on the structure relaxed from parallel spins. With the two compared states relaxed and with the full k-points, this state lies 149 meV per Cr below parallel spins. The order that is lowest in the list has no final run to set against this one, so the pattern of the opposed spins is in doubt. The list leaves out further states, from −92 up.", "This order drops a symmetry axis through the Cr ions, whose partly filled d level can then take a filling of its orbitals that parallel spins may have missed. So its difference from parallel spins may not be a coupling of the spins, and the order is in doubt.", "In its magnetic order, a distortion strains the crystal by up to 0.3% and shifts atoms by up to 0.01 Å, which is averaged out in the structure that is given.", "The ground state's bands, in r²SCAN+rVV10, touch or overlap only slightly, and that functional can close a real gap."]}}